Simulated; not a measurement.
{"formula": "Ta4AlC3", "space_group": "P6_3/mmc", "property": "relaxed structure and ground state", "method": {"name": "RPBE", "program": "dft", "in_general": "The crystal is relaxed with density functional theory in a plane-wave PAW code, using RPBE, a GGA functional, with spin. DFT starts from a learned potential's guess (PET-MAD or PET-OMat) where that lies near the starting structure, and from the starting structure too where the guess goes far. A few collinear magnetic orders are tried wherever a moment survives, and the relaxation keeps the starting symmetry unless such an order lowers it. All this is at 0 K, for perfectly ordered crystals, without zero-point energy, spin–orbit coupling, a Hubbard U or long-range dispersion forces.", "caveats": ["Two forms have this group. This is α, of the Ti₄AlN₃ type, and β is calculated apart."]}, "values": {"volume_Å3_per_atom": 13.1, "density_g_per_cm3": 12.47, "formation_energy_eV_per_atom": -0.555, "band_gap_eV": 0.0, "magnetic_order": "none"}, "structure": {"cell": {"a": 3.152, "c": 24.369}, "sites": [["Ta", "4e", 0, 0, 0.1571], ["Ta", "4f", "1/3", "2/3", 0.0552], ["Al", "2c", "1/3", "2/3", 0.25], ["C", "2a", 0, 0, 0], ["C", "4f", "1/3", "2/3", 0.6079]], "relaxed_in": "RPBE", "starting_structure": "a measured one from the Crystallography Open Database", "before_relaxation": {"space_group": "P6_3/mmc", "cell": {"a": 3.112, "c": 24.111}, "sites": [["Ta", "4e", 0, 0, 0.158], ["Ta", "4f", "1/3", "2/3", 0.0548], ["Al", "2c", "1/3", "2/3", 0.25], ["C", "2a", 0, 0, 0], ["C", "4f", "1/3", "2/3", 0.6079]]}}, "measured": ["Measured at an unlisted temperature: a = 3.112 Å and c = 24.111 Å (Etzkorn et al., Inorganic Chemistry, 2007; COD 4307746). The relaxed volume is 3.7% larger. In the measured cell, the relaxed fractional coordinates put every atom within 0.03 Å of its measured place."], "notes_on_the_results": {"notes": ["Relaxed Ta₄AlC₃: space group P6_3/mmc, 16 atoms in the primitive cell, 13.10 Å³ per atom, 12.47 g/cm³", "Neighbours: Ta1 has 3 C at 2.18 Å, 3 Al at 2.90 Å and 9 Ta (3 at 3.08 and 6 at 3.15 Å). Ta2 has 6 C (3 at 2.23 and 3 at 2.26 Å) and 12 Ta (3 at 3.08, 6 at 3.15 and 3 at 3.25 Å) [TaC₆ octahedron]. Al has 6 Ta at 2.90 Å and 6 Al at 3.15 Å [anticuboctahedron]. C1 has 6 Ta at 2.26 Å. C2 has 6 Ta (3 at 2.18 and 3 at 2.23 Å).", "Formation energy: −0.555 eV per atom, from bcc Ta (space group Im-3m), fcc Al (space group Fm-3m) and graphite (space group P6_3/mmc).", "Magnetism: no moments. No lower state came from starting with parallel spins.", "Band gap (RPBE): none, so it is a metal. The density of states at the Fermi level, averaged over about 0.1 eV, is 0.36 per eV per atom."]}, "run_times": {"this_calculation": ["RPBE single point, 5 runs (16 atoms): from 6 s (242 k-points, light settings) to 30 s (242 k-points, spin-polarised, light settings) on 4 vCPUs, summing to 64 s.", "RPBE relaxation (16 atoms, 288 k-points, 6 steps): 13 s on 16 vCPUs (AMD EPYC).", "RPBE single point with band energies (16 atoms, 294 k-points, bands at 116 k-points): 5 s on 16 vCPUs (AMD EPYC).", "Together these used 9.1 vCPU-minutes."]}}